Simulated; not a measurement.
{"material": "amorphous Al₀.₆Zr₀.₄O₁.₄₆N₀.₁₆ on InAs", "family": "amorphous insulators on silicon, germanium and other cubic channels", "design": {"channel": "InAs", "host": "Al", "guest": "Zr", "share": 0.4, "nitrogen": 0.1}, "what": "one periodic stack of amorphous Al₀.₆Zr₀.₄O₁.₄₆N₀.₁₆ and InAs(001), with two interfaces", "formula": "Al39In48Zr26As40N11O106", "method": "A stack is periodic, with two abrupt interfaces on InAs(001), and has no native oxide, interlayer, hydrogen or fixed charge. Both of the channel's faces end in In. The insulator has just enough extra anions to take the electrons of the faces' cut bonds. The insulator was melted and quenched between the faces by the learned potential PET-MAD, with every mass set to 25 u, under restraints that keep the channel whole, its back bonds free of anions, the anions apart and the film unpolarised. Then r²SCAN relaxed it for up to about eight steps at one k-point, with the channel's inner planes held, and lined up the two sides by the potentials at their atoms. The insulator's edges are medians over 6 cells of the glass alone, which PET-MAD quenched and r²SCAN relaxed. They are from PBE0 with 1/ε∞ of exact exchange, in one snapshot of PET-MAD's zero-point and 300 K vibrations. The channel's edges are HSE06's at r²SCAN's lattice, with the valence edge raised as spin–orbit coupling raises r²SCAN's. The code is our DFT code, but for the channel's lattice and spin–orbit shift and the glass's ε∞, which are VASP's.", "check_against_measurements": {"summary": "This method failed its check, against internal photoemission from one group on 12 channels and photoemission from seven groups on silicon. Between channels, a change in the insulator's conduction edge over the channel's valence edge was 0.68 eV off (root mean square), where 0.5 was allowed and predicting no change gives 0.70. A change of insulator was 0.69 eV off for electrons, against 0.64, and 0.87 for holes, against 0.92. Without silica, both were about twice as far off as predicting no change. Against internal photoemission, the conduction edges of insulators other than silica lay 0.5 eV too low on silicon, on average, and 0.5 eV too high on germanium. Barriers for holes were 0.7 eV too high on average, and Al₂O₃'s and HfO₂'s on silicon 0.9 to 2.3 eV too high. Nine of the alloy channels weren't compared, SiGe among them. The channel's gap, which the barrier for electrons subtracts, is unchecked, as are the density, the permittivity and the bonds.", "properties": {}}, "caveats": ["The potential feels no long-range field, and it sets where the ions near the interface end up, and so the interface's dipole. Melting eight pairs again in r²SCAN moved their mean barriers by up to 0.7 eV, and the standard errors leave that out.", "A stack has a gap if r²SCAN gives it over 0.3 eV at its one k-point. The others are averaged in, and the mean is unsound if they are the majority.", "By our own rule, a cell is partly crystallised if its cations' strongest Bragg peak is over half a perfect crystal's. Glassy ones have 0.15 to 0.4 of it, and some lie between.", "The hybrid's gaps of these glasses can miss those of real films by about 2 eV either way. Silica's is 9.9 eV against a measured 8.9 (Afanas'ev and Stesmans, 2000)."], "against_photoemission": "This very pair wasn't compared. In the check's Al₂O₃ on InAs, the insulator's conduction edge over the channel's valence edge is 0.26 eV above one group's measured value, and the barrier for holes is 0.80 eV above what follows from that group's gap of the insulator. Nitrogen moves the valence edge, and this design may miss by another amount.", "this_stack": {"electron_barrier_ev": 2.866, "hole_barrier_ev": 2.658, "r2scan_gap_at_one_k_point_ev": 1.212}, "mean_of_all_stacks": {"electron_barrier_ev": 3.157, "hole_barrier_ev": 2.363, "percent_with_a_gap": 100.0}, "partly_crystallised": false, "strongest_bragg_peak_of_the_cations": 0.164, "mean_atom_of_the_channel_faces": {"bonds_to_insulator_anions": 2.438, "bonds_to_insulator_cations": 0.5, "bonds_along_the_face": 0.0, "share_with_under_four_bonds": 0.0}, "largest_force_left_ev_angstrom": 0.322, "quench_ps": 13.8, "structure_from_learned_potential": {"lattice_angstrom": [[12.219, 0.0, 0.0], [0.0, 12.219, 0.0], [0.0, 0.0, 32.365]], "sites_fractional": [["In", 0.0006, 0.0214, 0.4688], ["In", 0.2712, 0.2521, 0.468], ["In", 0.0201, 0.5085, 0.4785], ["In", 0.2101, 0.7358, 0.4728], ["In", 0.5279, 0.0502, 0.4863], ["In", 0.7277, 0.2772, 0.4834], ["In", 0.485, 0.4982, 0.4671], ["In", 0.8092, 0.7839, 0.4638], ["As", 0.13, 0.3787, 0.4275], ["As", 0.3916, 0.1184, 0.4255], ["As", 0.124, 0.885, 0.4232], ["As", 0.3689, 0.6409, 0.4272], ["As", 0.6306, 0.387, 0.4232], ["As", 0.8615, 0.1454, 0.4299], ["As", 0.6353, 0.8929, 0.4312], ["As", 0.8964, 0.6216, 0.4246], ["In", 0.0, 0.2528, 0.3802], ["In", 0.2573, 0.0029, 0.3775], ["In", 0.0068, 0.7552, 0.3756], ["In", 0.252, 0.5047, 0.3785], ["In", 0.5071, 0.2533, 0.3779], ["In", 0.7537, 0.0085, 0.379], ["In", 0.5109, 0.7636, 0.3807], ["In", 0.7581, 0.507, 0.3769], ["As", 0.125, 0.125, 0.3303], ["As", 0.375, 0.375, 0.3303], ["As", 0.125, 0.625, 0.3303], ["As", 0.375, 0.875, 0.3303], ["As", 0.625, 0.125, 0.3303], ["As", 0.875, 0.375, 0.3303], ["As", 0.625, 0.625, 0.3303], ["As", 0.875, 0.875, 0.3303], ["In", 0.0, 0.0, 0.2831], ["In", 0.25, 0.25, 0.2831], ["In", 0.0, 0.5, 0.2831], ["In", 0.25, 0.75, 0.2831], ["In", 0.5, 0.0, 0.2831], ["In", 0.75, 0.25, 0.2831], ["In", 0.5, 0.5, 0.2831], ["In", 0.75, 0.75, 0.2831], ["As", 0.125, 0.375, 0.236], ["As", 0.375, 0.125, 0.236], ["As", 0.125, 0.875, 0.236], ["As", 0.375, 0.625, 0.236], ["As", 0.625, 0.375, 0.236], ["As", 0.875, 0.125, 0.236], ["As", 0.625, 0.875, 0.236], ["As", 0.875, 0.625, 0.236], ["In", 0.0, 0.25, 0.1888], ["In", 0.25, 0.0, 0.1888], ["In", 0.0, 0.75, 0.1888], ["In", 0.25, 0.5, 0.1888], ["In", 0.5, 0.25, 0.1888], ["In", 0.75, 0.0, 0.1888], ["In", 0.5, 0.75, 0.1888], ["In", 0.75, 0.5, 0.1888], ["As", 0.125, 0.125, 0.1416], ["As", 0.375, 0.375, 0.1416], ["As", 0.125, 0.625, 0.1416], ["As", 0.375, 0.875, 0.1416], ["As", 0.625, 0.125, 0.1416], ["As", 0.875, 0.375, 0.1416], ["As", 0.625, 0.625, 0.1416], ["As", 0.875, 0.875, 0.1416], ["In", 0.9963, 0.0032, 0.0945], ["In", 0.2497, 0.2515, 0.0954], ["In", 0.0031, 0.5003, 0.0932], ["In", 0.2588, 0.7386, 0.0943], ["In", 0.4924, 0.01, 0.0974], ["In", 0.7572, 0.243, 0.0945], ["In", 0.5063, 0.4938, 0.0899], ["In", 0.7538, 0.7458, 0.0942], ["As", 0.1189, 0.363, 0.0448], ["As", 0.3989, 0.1566, 0.0497], ["As", 0.1353, 0.8801, 0.0523], ["As", 0.3695, 0.6131, 0.0392], ["As", 0.6373, 0.3587, 0.0451], ["As", 0.8811, 0.1255, 0.0416], ["As", 0.6204, 0.8825, 0.0547], ["As", 0.8953, 0.6394, 0.0454], ["In", 0.991, 0.2604, 0.9887], ["In", 0.2681, 0.0186, 0.0177], ["In", 0.0473, 0.751, 0.9978], ["In", 0.238, 0.4673, 0.9897], ["In", 0.5356, 0.2528, 0.9789], ["In", 0.7402, 0.9995, 0.0024], ["In", 0.474, 0.7866, 0.0086], ["In", 0.7801, 0.4881, 0.0082], ["O", 0.2575, 0.3581, 0.78], ["Zr", 0.3977, 0.8811, 0.6681], ["N", 0.7667, 0.7272, 0.9041], ["O", 0.9584, 0.8599, 0.6928], ["N", 0.997, 0.3415, 0.6839], ["N", 0.0185, 0.1272, 0.648], ["Zr", 0.8911, 0.0036, 0.6395], ["O", 0.6988, 0.6754, 0.6625], ["O", 0.811, 0.0414, 0.9366], ["O", 0.302, 0.3837, 0.8569], ["Al", 0.9158, 0.7702, 0.8201], ["O", 0.5272, 0.626, 0.7169], ["O", 0.1356, 0.7143, 0.7992], ["Al", 0.9143, 0.95, 0.7371], ["Al", 0.6195, 0.7361, 0.7094], ["Zr", 0.4812, 0.3336, 0.5398], ["O", 0.9977, 0.8329, 0.9429], ["Zr", 0.497, 0.3087, 0.6456], ["Al", 0.5539, 0.1273, 0.8106], ["Zr", 0.0706, 0.2943, 0.6309], ["O", 0.3654, 0.8366, 0.9038], ["O", 0.5643, 0.8322, 0.6722], ["Al", 0.6999, 0.7336, 0.9555], ["Al", 0.192, 0.6557, 0.9359], ["O", 0.0302, 0.8967, 0.6149], ["Al", 0.5451, 0.4868, 0.708], ["Zr", 0.6309, 0.623, 0.5498], ["O", 0.231, 0.1805, 0.8785], ["Al", 0.292, 0.4752, 0.6762], ["Al", 0.1105, 0.8211, 0.7635], ["O", 0.9138, 0.6243, 0.8367], ["Zr", 0.1426, 0.3675, 0.8946], ["O", 0.3698, 0.8102, 0.7263], ["Zr", 0.433, 0.6855, 0.7711], ["Al", 0.1556, 0.6102, 0.7498], ["Al", 0.8642, 0.3909, 0.9148], ["O", 0.7734, 0.802, 0.8145], ["Zr", 0.3718, 0.8187, 0.5556], ["O", 0.6716, 0.141, 0.8444], ["O", 0.1584, 0.2125, 0.7225], ["O", 0.2906, 0.5863, 0.7715], ["O", 0.6049, 0.2386, 0.9159], ["Al", 0.1911, 0.6512, 0.5574], ["Al", 0.1568, 0.0754, 0.7458], ["O", 0.9574, 0.8436, 0.8646], ["O", 0.9863, 0.4494, 0.8914], ["O", 0.018, 0.0211, 0.5369], ["O", 0.8236, 0.4069, 0.8153], ["Al", 0.7731, 0.2682, 0.8347], ["Al", 0.6615, 0.8031, 0.6338], ["O", 0.1617, 0.1357, 0.7999], ["O", 0.5451, 0.7886, 0.864], ["O", 0.2168, 0.8523, 0.6548], ["Al", 0.7559, 0.1263, 0.7596], ["Al", 0.1871, 0.6456, 0.8425], ["Zr", 0.3742, 0.9505, 0.7641], ["O", 0.7784, 0.9785, 0.7623], ["O", 0.43, 0.409, 0.597], ["O", 0.1957, 0.9379, 0.7632], ["Zr", 0.4329, 0.9227, 0.854], ["O", 0.5619, 0.7835, 0.9522], ["O", 0.7167, 0.9269, 0.8788], ["O", 0.246, 0.326, 0.9457], ["O", 0.5173, 0.4171, 0.9691], ["Al", 0.2609, 0.1818, 0.9343], ["O", 0.6026, 0.0739, 0.9708], ["O", 0.3892, 0.1441, 0.7668], ["O", 0.589, 0.2288, 0.6911], ["O", 0.9339, 0.4764, 0.5319], ["Al", 0.6878, 0.7848, 0.8592], ["Al", 0.1703, 0.0562, 0.8538], ["O", 0.8432, 0.2582, 0.8847], ["O", 0.857, 0.0482, 0.6977], ["Al", 0.2549, 0.2, 0.6794], ["N", 0.7924, 0.267, 0.5446], ["O", 0.2583, 0.5286, 0.9238], ["O", 0.422, 0.9822, 0.5408], ["Zr", 0.6744, 0.0806, 0.903], ["O", 0.1854, 0.5224, 0.7077], ["Zr", 0.5956, 0.506, 0.9306], ["O", 0.779, 0.8439, 0.9743], ["O", 0.1687, 0.9368, 0.8892], ["Al", 0.8437, 0.7643, 0.6784], ["O", 0.3028, 0.2042, 0.5405], ["Al", 0.0734, 0.8315, 0.8961], ["O", 0.3597, 0.0143, 0.6341], ["Al", 0.7987, 0.5998, 0.8745], ["O", 0.758, 0.5681, 0.591], ["O", 0.5061, 0.77, 0.5255], ["Al", 0.5442, 0.2982, 0.8721], ["Zr", 0.6783, 0.1463, 0.5641], ["O", 0.941, 0.863, 0.4933], ["Al", 0.4795, 0.7485, 0.9097], ["O", 0.3825, 0.8172, 0.8058], ["O", 0.9401, 0.7207, 0.5584], ["O", 0.3803, 0.3711, 0.4925], ["O", 0.8472, 0.1762, 0.8007], ["O", 0.0038, 0.2882, 0.7655], ["Al", 0.7146, 0.8489, 0.7686], ["N", 0.0535, 0.2441, 0.9288], ["O", 0.4968, 0.4296, 0.8835], ["O", 0.1197, 0.7295, 0.7201], ["N", 0.5658, 0.484, 0.5254], ["O", 0.6397, 0.4246, 0.745], ["Al", 0.6875, 0.3267, 0.706], ["O", 0.6889, 0.6181, 0.838], ["O", 0.7925, 0.2393, 0.7237], ["O", 0.7637, 0.7731, 0.7248], ["Al", 0.6665, 0.5515, 0.6343], ["O", 0.6736, 0.6046, 0.9769], ["O", 0.2128, 0.014, 0.5754], ["Zr", 0.8482, 0.8831, 0.9167], ["O", 0.8704, 0.3769, 0.9697], ["Zr", 0.9536, 0.1954, 0.7078], ["Zr", 0.032, 0.8545, 0.5479], ["Al", 0.2767, 0.4762, 0.8122], ["Zr", 0.9791, 0.4583, 0.8205], ["O", 0.7806, 0.0767, 0.606], ["O", 0.22, 0.18, 0.6243], ["O", 0.4103, 0.8072, 0.6124], ["Al", 0.2642, 0.9088, 0.9348], ["O", 0.6522, 0.9899, 0.5315], ["O", 0.0076, 0.0652, 0.7522], ["N", 0.6355, 0.4288, 0.6644], ["O", 0.0504, 0.5128, 0.7665], ["N", 0.5228, 0.2023, 0.5934], ["Al", 0.3738, 0.5091, 0.8877], ["O", 0.0397, 0.2952, 0.8436], ["Al", 0.4055, 0.5571, 0.6007], ["N", 0.1963, 0.798, 0.5368], ["O", 0.3201, 0.5751, 0.6417], ["Zr", 0.9319, 0.5866, 0.5918], ["O", 0.5154, 0.9889, 0.806], ["O", 0.1151, 0.6009, 0.9765], ["Al", 0.9169, 0.3477, 0.558], ["O", 0.1068, 0.6478, 0.6036], ["O", 0.2149, 0.3493, 0.6674], ["O", 0.4221, 0.426, 0.6928], ["N", 0.7503, 0.481, 0.9045], ["O", 0.1377, 0.7031, 0.888], ["Zr", 0.0851, 0.7558, 0.6564], ["O", 0.2239, 0.0465, 0.9545], ["O", 0.4622, 0.6098, 0.9153], ["O", 0.5474, 0.5954, 0.6055], ["O", 0.5131, 0.0123, 0.9004], ["Al", 0.9788, 0.2007, 0.884], ["O", 0.4021, 0.1624, 0.9503], ["O", 0.3961, 0.2094, 0.6824], ["Zr", 0.6479, 0.4846, 0.8064], ["Zr", 0.1672, 0.012, 0.6365], ["O", 0.1421, 0.598, 0.5088], ["O", 0.1362, 0.1434, 0.4838], ["O", 0.7879, 0.8636, 0.6441], ["O", 0.6116, 0.1499, 0.7619], ["O", 0.3906, 0.9306, 0.9769], ["O", 0.3246, 0.5965, 0.8472], ["O", 0.7117, 0.7355, 0.5127], ["O", 0.0401, 0.2631, 0.5649], ["O", 0.2114, 0.7881, 0.9571], ["O", 0.5837, 0.7906, 0.761], ["O", 0.5037, 0.5494, 0.7952], ["O", 0.6405, 0.3378, 0.8338], ["O", 0.2249, 0.0498, 0.6954], ["O", 0.4609, 0.0027, 0.7135], ["Al", 0.6319, 0.8475, 0.5342], ["Al", 0.4713, 0.0351, 0.9521], ["Zr", 0.3052, 0.2272, 0.8153], ["O", 0.3087, 0.0192, 0.8338], ["O", 0.4625, 0.2129, 0.8401], ["Zr", 0.3772, 0.0995, 0.5817], ["Zr", 0.1111, 0.3772, 0.7281], ["O", 0.93, 0.6701, 0.651], ["O", 0.0197, 0.0896, 0.8524], ["O", 0.97, 0.8464, 0.7758], ["O", 0.6453, 0.7908, 0.5829], ["Al", 0.4893, 0.147, 0.7211], ["N", 0.5789, 0.207, 0.5102], ["Al", 0.0075, 0.1781, 0.8027], ["O", 0.958, 0.4176, 0.6058], ["O", 0.1422, 0.5066, 0.8386], ["O", 0.3347, 0.6334, 0.5615], ["Zr", 0.1365, 0.14, 0.5443]]}, "structure_after_r2scan": {"lattice_angstrom": [[12.219, 0.0, 0.0], [0.0, 12.219, 0.0], [0.0, 0.0, 32.365]], "sites_fractional": [["In", 0.9869, 0.01, 0.4681], ["In", 0.2573, 0.2586, 0.4571], ["In", 0.0064, 0.5137, 0.4785], ["In", 0.2146, 0.7364, 0.4775], ["In", 0.4998, 0.0494, 0.4921], ["In", 0.71, 0.277, 0.4852], ["In", 0.4727, 0.4931, 0.4685], ["In", 0.7791, 0.781, 0.4663], ["As", 0.1143, 0.3874, 0.4239], ["As", 0.3864, 0.1151, 0.4244], ["As", 0.1215, 0.8798, 0.4257], ["As", 0.3651, 0.6414, 0.4281], ["As", 0.6224, 0.3872, 0.4236], ["As", 0.8547, 0.1434, 0.4301], ["As", 0.6231, 0.898, 0.4302], ["As", 0.8801, 0.6245, 0.4263], ["In", 0.9937, 0.2472, 0.3798], ["In", 0.2517, 0.998, 0.3781], ["In", 0.0021, 0.7514, 0.3778], ["In", 0.2515, 0.5064, 0.3785], ["In", 0.505, 0.2502, 0.3783], ["In", 0.7514, 0.0052, 0.3791], ["In", 0.5094, 0.7618, 0.3812], ["In", 0.7537, 0.5034, 0.3773], ["As", 0.125, 0.125, 0.3303], ["As", 0.375, 0.375, 0.3303], ["As", 0.125, 0.625, 0.3303], ["As", 0.375, 0.875, 0.3303], ["As", 0.625, 0.125, 0.3303], ["As", 0.875, 0.375, 0.3303], ["As", 0.625, 0.625, 0.3303], ["As", 0.875, 0.875, 0.3303], ["In", 0.0, 0.0, 0.2831], ["In", 0.25, 0.25, 0.2831], ["In", 0.0, 0.5, 0.2831], ["In", 0.25, 0.75, 0.2831], ["In", 0.5, 0.0, 0.2831], ["In", 0.75, 0.25, 0.2831], ["In", 0.5, 0.5, 0.2831], ["In", 0.75, 0.75, 0.2831], ["As", 0.125, 0.375, 0.236], ["As", 0.375, 0.125, 0.236], ["As", 0.125, 0.875, 0.236], ["As", 0.375, 0.625, 0.236], ["As", 0.625, 0.375, 0.236], ["As", 0.875, 0.125, 0.236], ["As", 0.625, 0.875, 0.236], ["As", 0.875, 0.625, 0.236], ["In", 0.0, 0.25, 0.1888], ["In", 0.25, 0.0, 0.1888], ["In", 0.0, 0.75, 0.1888], ["In", 0.25, 0.5, 0.1888], ["In", 0.5, 0.25, 0.1888], ["In", 0.75, 0.0, 0.1888], ["In", 0.5, 0.75, 0.1888], ["In", 0.75, 0.5, 0.1888], ["As", 0.125, 0.125, 0.1416], ["As", 0.375, 0.375, 0.1416], ["As", 0.125, 0.625, 0.1416], ["As", 0.375, 0.875, 0.1416], ["As", 0.625, 0.125, 0.1416], ["As", 0.875, 0.375, 0.1416], ["As", 0.625, 0.625, 0.1416], ["As", 0.875, 0.875, 0.1416], ["In", 0.996, 0.0022, 0.0935], ["In", 0.2494, 0.2509, 0.0942], ["In", 0.0042, 0.4968, 0.0921], ["In", 0.2566, 0.7389, 0.0935], ["In", 0.4942, 0.0079, 0.0964], ["In", 0.7549, 0.2438, 0.0926], ["In", 0.5053, 0.4939, 0.089], ["In", 0.755, 0.7429, 0.0934], ["As", 0.1131, 0.3539, 0.0428], ["As", 0.3927, 0.1479, 0.047], ["As", 0.1261, 0.8709, 0.05], ["As", 0.3617, 0.6067, 0.038], ["As", 0.6274, 0.3524, 0.0424], ["As", 0.8733, 0.1162, 0.0395], ["As", 0.6144, 0.8728, 0.0529], ["As", 0.89, 0.6289, 0.0428], ["In", 0.9865, 0.2452, 0.9856], ["In", 0.2587, 0.0087, 0.0151], ["In", 0.0416, 0.7362, 0.9947], ["In", 0.2294, 0.4545, 0.9857], ["In", 0.511, 0.2352, 0.9764], ["In", 0.7304, 0.9853, 0.9994], ["In", 0.4651, 0.7783, 0.0073], ["In", 0.7776, 0.4731, 0.0051], ["O", 0.2536, 0.3441, 0.7767], ["Zr", 0.3749, 0.8506, 0.6655], ["N", 0.7505, 0.7064, 0.9007], ["O", 0.9312, 0.8528, 0.6907], ["N", 0.9837, 0.3302, 0.6837], ["N", 0.9944, 0.1149, 0.6492], ["Zr", 0.8626, 0.993, 0.6428], ["O", 0.6829, 0.662, 0.6618], ["O", 0.7954, 0.0209, 0.9359], ["O", 0.3021, 0.3729, 0.8536], ["Al", 0.9002, 0.7506, 0.8177], ["O", 0.5112, 0.6101, 0.7194], ["O", 0.1175, 0.6985, 0.7966], ["Al", 0.8968, 0.9347, 0.7376], ["Al", 0.6006, 0.7207, 0.7094], ["Zr", 0.4562, 0.3229, 0.5402], ["O", 0.9863, 0.8159, 0.9394], ["Zr", 0.4889, 0.3071, 0.6461], ["Al", 0.5533, 0.1045, 0.8088], ["Zr", 0.052, 0.2787, 0.6308], ["O", 0.3515, 0.8183, 0.9023], ["O", 0.5412, 0.8091, 0.6706], ["Al", 0.6874, 0.7139, 0.953], ["Al", 0.1783, 0.6383, 0.9314], ["O", 0.0034, 0.8896, 0.6131], ["Al", 0.5232, 0.4706, 0.7123], ["Zr", 0.6273, 0.6014, 0.5516], ["O", 0.2211, 0.166, 0.8738], ["Al", 0.2779, 0.4643, 0.6756], ["Al", 0.0946, 0.8077, 0.7621], ["O", 0.8975, 0.6052, 0.8331], ["Zr", 0.143, 0.3581, 0.8887], ["O", 0.3503, 0.7878, 0.7257], ["Zr", 0.4103, 0.6715, 0.7701], ["Al", 0.1337, 0.5975, 0.7467], ["Al", 0.8567, 0.3749, 0.9109], ["O", 0.7571, 0.7798, 0.8134], ["Zr", 0.3323, 0.8695, 0.565], ["O", 0.6672, 0.1146, 0.8433], ["O", 0.1435, 0.1981, 0.7207], ["O", 0.2687, 0.5768, 0.7671], ["O", 0.5848, 0.219, 0.9126], ["Al", 0.1818, 0.6422, 0.558], ["Al", 0.1437, 0.0601, 0.7429], ["O", 0.9421, 0.8249, 0.8619], ["O", 0.9845, 0.4283, 0.8898], ["O", 0.0211, 0.011, 0.532], ["O", 0.8194, 0.3823, 0.8161], ["Al", 0.7688, 0.2452, 0.8322], ["Al", 0.6364, 0.7839, 0.6313], ["O", 0.149, 0.1204, 0.7964], ["O", 0.5289, 0.7722, 0.8615], ["O", 0.1905, 0.8416, 0.652], ["Al", 0.7457, 0.1034, 0.7527], ["Al", 0.1741, 0.6263, 0.8384], ["Zr", 0.3602, 0.9348, 0.7619], ["O", 0.7641, 0.9563, 0.7634], ["O", 0.4143, 0.3991, 0.5996], ["O", 0.1816, 0.9225, 0.76], ["Zr", 0.4149, 0.9059, 0.8521], ["O", 0.5497, 0.7651, 0.9503], ["O", 0.7012, 0.9082, 0.878], ["O", 0.235, 0.3172, 0.941], ["O", 0.4989, 0.3963, 0.9605], ["Al", 0.2269, 0.1663, 0.9318], ["O", 0.5842, 0.0583, 0.9685], ["O", 0.3669, 0.1268, 0.7596], ["O", 0.5669, 0.2212, 0.6943], ["O", 0.9259, 0.4665, 0.5321], ["Al", 0.6713, 0.7716, 0.8579], ["Al", 0.1597, 0.0398, 0.8502], ["O", 0.8408, 0.2386, 0.8832], ["O", 0.8267, 0.0434, 0.702], ["Al", 0.2401, 0.1869, 0.6787], ["N", 0.7822, 0.256, 0.5444], ["O", 0.2496, 0.5157, 0.918], ["O", 0.4025, 0.0213, 0.547], ["Zr", 0.6587, 0.0607, 0.9021], ["O", 0.1641, 0.5117, 0.7037], ["Zr", 0.5891, 0.4884, 0.927], ["O", 0.7668, 0.8228, 0.9719], ["O", 0.1578, 0.9193, 0.8855], ["Al", 0.8187, 0.7512, 0.6762], ["O", 0.2964, 0.2176, 0.5501], ["Al", 0.0603, 0.8146, 0.8921], ["O", 0.3492, 0.9773, 0.6265], ["Al", 0.7809, 0.5807, 0.8686], ["O", 0.7471, 0.5479, 0.5928], ["O", 0.4461, 0.8257, 0.5237], ["Al", 0.5323, 0.278, 0.8679], ["Zr", 0.6629, 0.1398, 0.5641], ["O", 0.9144, 0.8579, 0.4945], ["Al", 0.4665, 0.7317, 0.9079], ["O", 0.364, 0.8023, 0.8043], ["O", 0.9178, 0.7058, 0.5565], ["O", 0.368, 0.3613, 0.4886], ["O", 0.8387, 0.155, 0.7957], ["O", 0.9938, 0.2779, 0.7655], ["Al", 0.6971, 0.8296, 0.7685], ["N", 0.0612, 0.2118, 0.9276], ["O", 0.4998, 0.4213, 0.8716], ["O", 0.0974, 0.7185, 0.718], ["N", 0.5496, 0.4721, 0.5268], ["O", 0.6148, 0.408, 0.7492], ["Al", 0.6672, 0.3163, 0.7101], ["O", 0.6642, 0.5946, 0.834], ["O", 0.7765, 0.2336, 0.7232], ["O", 0.744, 0.7573, 0.7238], ["Al", 0.6528, 0.5356, 0.6361], ["O", 0.6647, 0.5832, 0.9735], ["O", 0.1999, 0.0062, 0.5755], ["Zr", 0.8349, 0.8623, 0.9149], ["O", 0.8664, 0.3615, 0.9658], ["Zr", 0.9371, 0.1884, 0.7092], ["Zr", 0.0101, 0.8438, 0.5475], ["Al", 0.2894, 0.4655, 0.8061], ["Zr", 0.9694, 0.4355, 0.8171], ["O", 0.7597, 0.0678, 0.6074], ["O", 0.1989, 0.1645, 0.6249], ["O", 0.3834, 0.7763, 0.6109], ["Al", 0.2492, 0.8909, 0.9333], ["O", 0.6284, 0.9806, 0.5326], ["O", 0.9951, 0.0486, 0.7488], ["N", 0.6202, 0.4179, 0.6683], ["O", 0.033, 0.4981, 0.7633], ["N", 0.5178, 0.2028, 0.5952], ["Al", 0.3676, 0.4968, 0.8827], ["O", 0.0336, 0.2761, 0.842], ["Al", 0.3909, 0.5488, 0.6009], ["N", 0.1803, 0.7938, 0.5409], ["O", 0.3155, 0.5694, 0.6449], ["Zr", 0.9221, 0.5725, 0.5909], ["O", 0.4997, 0.9715, 0.8044], ["O", 0.1044, 0.5822, 0.9724], ["Al", 0.9074, 0.3351, 0.5569], ["O", 0.0889, 0.6371, 0.6031], ["O", 0.2037, 0.3353, 0.6671], ["O", 0.4029, 0.4086, 0.6949], ["N", 0.7404, 0.4609, 0.8999], ["O", 0.1233, 0.6854, 0.8837], ["Zr", 0.0612, 0.7435, 0.6553], ["O", 0.205, 0.0255, 0.9525], ["O", 0.4558, 0.5912, 0.9115], ["O", 0.537, 0.5785, 0.6058], ["O", 0.4964, 0.9953, 0.8979], ["Al", 0.977, 0.1822, 0.8829], ["O", 0.3755, 0.1448, 0.9476], ["O", 0.3824, 0.1822, 0.6707], ["Zr", 0.6032, 0.4603, 0.8113], ["Zr", 0.139, 0.0006, 0.6351], ["O", 0.1265, 0.603, 0.5077], ["O", 0.1421, 0.1471, 0.4826], ["O", 0.7608, 0.8505, 0.6417], ["O", 0.6011, 0.1213, 0.7586], ["O", 0.3761, 0.9153, 0.9747], ["O", 0.316, 0.5894, 0.8435], ["O", 0.6577, 0.7246, 0.5083], ["O", 0.0301, 0.2496, 0.5635], ["O", 0.1962, 0.7692, 0.9542], ["O", 0.5641, 0.7771, 0.7605], ["O", 0.4537, 0.5082, 0.7923], ["O", 0.634, 0.3062, 0.8303], ["O", 0.2091, 0.0359, 0.6916], ["O", 0.4419, 0.9816, 0.7098], ["Al", 0.5873, 0.8403, 0.5335], ["Al", 0.4521, 0.022, 0.9491], ["Zr", 0.2953, 0.2097, 0.8109], ["O", 0.2954, 0.0042, 0.8288], ["O", 0.4541, 0.1931, 0.834], ["Zr", 0.3635, 0.1192, 0.5947], ["Zr", 0.1019, 0.365, 0.7269], ["O", 0.9094, 0.6608, 0.6492], ["O", 0.0101, 0.072, 0.8496], ["O", 0.9541, 0.8307, 0.7741], ["O", 0.6118, 0.7717, 0.5802], ["Al", 0.473, 0.1252, 0.7173], ["N", 0.5633, 0.2052, 0.5114], ["Al", 0.9966, 0.1615, 0.8009], ["O", 0.9438, 0.4016, 0.6055], ["O", 0.1391, 0.4857, 0.834], ["O", 0.3123, 0.5906, 0.5594], ["Zr", 0.1379, 0.1375, 0.5419]]}, "definitions": "The barrier for holes is the channel's valence edge less the insulator's, and that for electrons is the insulator's conduction edge less the channel's. By our own rule, the glass's valence edge passes over one filled level for every 20 anions, which in oxides usually puts it 0.2 to 0.7 eV under the highest, and with nitrogen can put it further. Its conduction edge passes over up to as many empty levels that are spread over fewer than ten atoms.", "run_times": ["r²SCAN and HSE06 on the channel's crystal in our DFT code (8 atoms): 52 s on 16 vCPUs (AMD EPYC).", "melt, quench and vibrations of the glass with PET-MAD, 6 runs (118 atoms): 1,166 to 4,016 s each on 4 vCPUs (AMD EPYC, Intel Xeon).", "r²SCAN relaxation of the glass in our DFT code, 6 runs (118 atoms): 136 to 766 s each on 16 vCPUs (AMD EPYC, Intel Xeon).", "levels of the glass in our DFT code, once with HSE06 and twice with dielectric-dependent PBE0, 6 runs (118 atoms): 195 to 764 s each on 16 vCPUs (AMD EPYC, Intel Xeon).", "melt and quench of the insulator on the channel with PET-MAD, 10 runs (270 atoms): 1,027 to 1,771 s each on 16 vCPUs (AMD EPYC).", "r²SCAN relaxation of the stack in our DFT code, 10 runs (270 atoms): 375 to 849 s each on 16 vCPUs (AMD EPYC, Intel Xeon)."]}